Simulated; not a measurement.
{"formula": "Ba3Cu2PuO9", "space_group": "C2/m", "property": "band gap", "method": {"name": "HSE06, without phonons or spin–orbit coupling", "program": "dft", "known_error": "We have no test on such magnets, and in our tests on four magnetic dioxides of actinides HSE06 missed the measured gap by 0.3 eV on average."}, "notes": ["Whether the gap is direct is judged in the zone of the magnetic cell, which is twice as large as the crystal's primitive cell and folds its bands.", "HSE06 with spin–orbit coupling isn't set up here for magnets.", "Spin–orbit coupling, which is left out, splits a partly filled f shell, and may change this gap markedly.", "The remaining notes are on the crystal's structure and ground state.", "A partly filled 5f shell has several states in r²SCAN, and a calculation can end in one that is up to 0.1 eV per atom above the lowest, with another gap and another ranking of the magnetic orders. An order of the 5f electrons can distort a crystal far more here than it really does: in our tests it strained a cubic one by 3.5%.", "r²SCAN puts the filled 5f levels of plutonium too high and the empty ones too low, so the real gap may be much wider than r²SCAN's, as it was by 1.5 to 2 eV in our tests of three dioxides.", "r²SCAN can choose the wrong magnetic order, or give one to a crystal that really has none."], "caution": "The crystal's structure or ground state is in some doubt; see the notes after the results.", "structure": {"cell": {"a": 10.2, "b": 5.643, "c": 7.218, "beta": 93.51}, "sites": [["Ba", "2a", 0, 0, 0], ["Ba", "4i", 0.3312, 0, 0.6963], ["Cu", "4i", 0.3381, 0, 0.147], ["Pu", "2c", 0, 0, 0.5], ["O", "2b", 0, 0.5, 0], ["O", "4e", 0.25, 0.25, 0], ["O", "4i", 0.1543, 0, 0.352], ["O", "8j", 0.0838, 0.2523, 0.6696]], "relaxed_in": "r²SCAN", "starting_structure": "a calculated one from the Alexandria database"}, "values": {"band_gap_eV": 1.91, "gap_type": "direct", "least_direct_gap_eV": 1.91, "band_gap_with_spin_orbit_eV": null}, "ground_state": {"method": "r²SCAN", "program": "dft", "energy_above_hull_meV_per_atom": 35, "band_gap_eV": 0.63, "band_gap_with_spin_orbit_eV": 0.54, "magnetic_order": "antiferromagnetic", "kind_of_order_is_decided_in_this_method": false}, "notes_on_the_results": {"notes": ["The remaining notes are on the crystal's structure and ground state.", "The crystal's relaxation began in space group P-3m1 with 15 atoms in the primitive cell, and didn't keep that symmetry.", "The ground state's moments on plutonium are the spins alone, without the orbital moments that spin–orbit coupling brings. The real moments on plutonium, and their order, may be quite different, or they may vanish.", "The magnetic order is undecided, since the states that were compared may fill their orbitals differently.", "Against the structure on which the magnetic orders were first compared, the lowest one's relaxation strains the crystal by up to 4.6% and shifts atoms by up to 0.14 Å."]}, "run_times": {"this_property": ["HSE06 single point with band energies, 2 runs (30 atoms, 18 k-points, bands at 9 k-points, spin-polarised): 17 to 21 min each on 16 vCPUs (Intel Xeon).", "PBEsol+U single point, 2 runs (30 atoms, 8 k-points, spin-polarised): 51 to 77 s each on 4 vCPUs (Intel Xeon).", "PBEsol+U search for the lowest filling of the orbitals (30 atoms, 8 k-points, spin-polarised, light settings): 2.8 min on 4 vCPUs (Intel Xeon).", "HSE06 single point with band energies, with its SCF unconverged (30 atoms, 18 k-points, bands at 9 k-points, spin-polarised): 3.8 min on 16 vCPUs (Intel Xeon).", "Together these used 11 vCPU-hours."]}}